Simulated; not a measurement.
{"formula": "CuZn(OH)3Cl", "space_group": "P2_1/m", "property": "surface energy and band edges", "of": {"face": "(1 0 -1)", "termination": "Zn, with Cl at 0.09 Å beneath it as cut"}, "method": {"name": "r²SCAN+rVV10 on a slab, with HSE06 for the band edges that are marked so", "program": "dft", "known_error": "Magnets with a gap are untested, and on ten faces of other crystals ionisation energies were on average 0.8 eV too low in r²SCAN and 0.4 eV off in HSE06, and up to 1.7 and 1.1 too low."}, "notes": ["The slab was started in the crystal's magnetic order, and no other was tried at the face.", "Layers, chains or molecules can stay where the learned potential left them, with forces under the limit, so the outer atoms' moves are unsure.", "The moments are sizes, for each element's outermost atoms, however deep those lie. Each is within a sphere whose radius is about 0.4 of its atom's shortest bond, so a change in that bond at the face changes the value by that alone.", "The cut breaks 8.1 Cu–Cl (2.82 Å) and 8.1 Zn–O (2.09 Å) bonds per nm², for the two new faces together.", "The slab's atoms weren't shaken in DFT, so any distortion that orders the orbitals at the face may have been missed. In our tests with a U on six faces whose ions have a choice of orbitals, shaking lowered two surface energies, by 12 and 23%.", "The slab is bare and stoichiometric. A learned potential (PET-OMat) chose its cut and starting positions, from which r²SCAN+rVV10 relaxed it, with its middle held. A reconstruction may have been missed.", "The remaining notes are on the crystal's structure and ground state.", "Without a U, the gap in r²SCAN+rVV10 of a compound with moments on an open d shell can be several times too narrow.", "r²SCAN+rVV10 can choose the wrong magnetic order, or give one to a crystal that really has none."], "values": {"surface_energy_J_per_m2": 0.56, "ionisation_energy_eV": 6.23, "electron_affinity_eV": 4.66, "ionisation_energy_hse06_eV": 7.48, "electron_affinity_hse06_eV": 3.44, "gap_at_face_eV": 1.57, "tensile_surface_stress_averaged_over_directions_N_per_m": -0.3, "outer_atoms_move_out_from_slab_middle_A": {"Zn": -0.73}, "moment_within_spheres_of_topmost_atoms_μB": {"Cu": 0.68}, "their_moment_within_spheres_in_the_crystal_μB": {"Cu": 0.69}}, "structure": {"cell": {"a": 5.465, "b": 6.329, "c": 5.662, "beta": 91.62}, "sites": [["Cu", "2a", 0, 0, 0], ["Zn", "2e", 0.4902, 0.25, 0.0259], ["O", "2e", 0.1372, 0.25, 0.8464], ["O", "4f", 0.3213, 0.5169, 0.1554], ["H", "2e", 0.0978, 0.25, 0.6783], ["H", "4f", 0.3095, 0.5477, 0.3228], ["Cl", "2e", 0.7996, 0.25, 0.3582]], "relaxed_in": "r²SCAN+rVV10", "starting_structure": "a calculated one from the Materials Project", "slab": {"atoms": 180, "thickness_A": 19.9, "surface_cell": {"a": 6.33, "b": 15.51, "gamma": 90.0}}}, "ground_state": {"method": "r²SCAN+rVV10", "program": "dft", "energy_above_hull_meV_per_atom": 1, "magnetic_order": "antiferromagnetic"}, "run_times": {"this_property": ["The learned potential PET-OMat, first guess at the structure, which DFT may not use (36 atoms): 16 s on 4 vCPUs (AMD EPYC).", "The learned potential PET-OMat, screening and relaxations of candidate slabs, 5 runs: from 10 s (at most 96 atoms) to 32 min (at most 200 atoms, 11 faces) on 16 vCPUs (AMD EPYC), summing to 50 min.", "r²SCAN+rVV10 relaxation in a fixed cell, 6 runs (6 k-points, spin-polarised, cell with vacuum): from 36 s (72 atoms, 4 steps) to 4.0 min (180 atoms, 6 steps) on 16 vCPUs, summing to 9.8 min.", "r²SCAN+rVV10 single point, 12 runs (spin-polarised): from 15 s (36 atoms, 40 k-points) to 2.6 min (180 atoms, 8 k-points, cell with vacuum) on 16 vCPUs, summing to 9.7 min.", "r²SCAN+rVV10 single point with band energies, 4 runs (spin-polarised): from 8 s (36 atoms, 16 k-points, bands at 1 k-point) to 4.7 min (180 atoms, 8 k-points, bands at 14 k-points, cell with vacuum) on 16 vCPUs (AMD EPYC), summing to 9.3 min.", "HSE06 single point with band energies (36 atoms, 16 k-points, bands at 1 k-point, spin-polarised): 75 s on 16 vCPUs (AMD EPYC).", "HSE06 single point, 3 runs (spin-polarised, cell with vacuum): from 1.9 min (72 atoms, 4 k-points) to 4.5 min (72 atoms, 6 k-points) on 16 vCPUs, summing to 8.9 min.", "Together these used 24 vCPU-hours.", "These runs were for 3 cuts of its faces together."]}}